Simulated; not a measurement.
{"formula": "In2Te2Se", "space_group": "Cc", "property": "infrared spectrum", "method": {"name": "r²SCAN+rVV10, from the harmonic vibrations at Γ and the Born charges, with the response to a field in r²SCAN", "program": "dft", "known_error": "In our tests of r²SCAN on 200 measured infrared and Raman lines of 41 crystals, half of the frequencies were within 1.6% and nine in ten within 7%, soft ones worst, but no intensity was compared with a measurement."}, "notes": ["By symmetry, the optical modes are 13A′ + 14A″, seen in both Raman and infrared spectra.", "Only a few kinds of bond are examined in naming a mode's motion, so it may also stretch others.", "The lines are at their harmonic, transverse frequencies. Stability away from Γ wasn't calculated. Intensities are areas, averaged over directions and for a mole of the formula as it's written. A relative one has the largest as 100. Brackets give the direction of the field that is absorbed. Only the main shares of the kinetic energy are given.", "The values leave out spin–orbit coupling.", "The remaining notes are on the crystal's structure and ground state.", "The gap in r²SCAN+rVV10 is typically 20 to 30% too narrow, by our tests.", "With spin–orbit coupling a gap in r²SCAN+rVV10 is usually too narrow, so it needn't be nearer the real one than the gap without."], "caution": "Some of these results are doubtful; see the notes after them.", "values": {"infrared_active_lines": 27, "strongest_line_cm-1": 145, "its_intensity_km_per_mol": 128, "total_intensity_km_per_mol": 742, "highest_polar_longitudinal_frequency_cm-1": 236, "lines": [{"frequency_cm-1": 32, "symmetry": "A′ (⊥ b)", "relative_intensity": 3, "raman_active": true, "kinetic_energy": "In 39%, Te 35%, Se 26%"}, {"frequency_cm-1": 32, "symmetry": "A″ (∥ b)", "relative_intensity": 0, "raman_active": true, "kinetic_energy": "In 47%, Te 33%, Se 20%"}, {"frequency_cm-1": 41, "symmetry": "A″ (∥ b)", "relative_intensity": 2, "raman_active": true, "kinetic_energy": "Se 59%, Te 22%, In 19%"}, {"frequency_cm-1": 51, "symmetry": "A′ (⊥ b)", "relative_intensity": 3, "raman_active": true, "kinetic_energy": "In 49%, Te 45%"}, {"frequency_cm-1": 54, "symmetry": "A″ (∥ b)", "relative_intensity": 0, "raman_active": true, "kinetic_energy": "Te 51%, In 46%"}, {"frequency_cm-1": 56, "symmetry": "A′ (⊥ b)", "relative_intensity": 16, "raman_active": true, "kinetic_energy": "Se 58%, In 26%, Te 16%"}, {"frequency_cm-1": 63, "symmetry": "A′ (⊥ b)", "relative_intensity": 9, "raman_active": true, "kinetic_energy": "In 41%, Te 41%, Se 19%"}, {"frequency_cm-1": 66, "symmetry": "A″ (∥ b)", "relative_intensity": 2, "raman_active": true, "kinetic_energy": "In 42%, Te 32%, Se 27%"}, {"frequency_cm-1": 74, "symmetry": "A″ (∥ b)", "relative_intensity": 4, "raman_active": true, "kinetic_energy": "In 41%, Se 31%, Te 28%"}, {"frequency_cm-1": 77, "symmetry": "A′ (⊥ b)", "relative_intensity": 0, "raman_active": true, "kinetic_energy": "In 47%, Te 41%"}, {"frequency_cm-1": 83, "symmetry": "A″ (∥ b)", "relative_intensity": 3, "raman_active": true, "kinetic_energy": "Te 57%, In 37%"}, {"frequency_cm-1": 115, "symmetry": "A′ (⊥ b)", "relative_intensity": 5, "raman_active": true, "kinetic_energy": "Te 58%, Se 25%, In 17%"}, {"frequency_cm-1": 132, "symmetry": "A″ (∥ b)", "relative_intensity": 10, "raman_active": true, "kinetic_energy": "Te 73%, In 17%"}, {"frequency_cm-1": 134, "symmetry": "A′ (⊥ b)", "relative_intensity": 4, "raman_active": true, "kinetic_energy": "Te 72%, In 17%"}, {"frequency_cm-1": 137, "symmetry": "A″ (∥ b)", "relative_intensity": 0, "raman_active": true, "kinetic_energy": "Te 66%, Se 17%, In 17%"}, {"frequency_cm-1": 145, "symmetry": "A′ (⊥ b)", "relative_intensity": 100, "raman_active": true, "kinetic_energy": "Te 57%, In 41%"}, {"frequency_cm-1": 149, "symmetry": "A″ (∥ b)", "relative_intensity": 2, "raman_active": true, "kinetic_energy": "Te 51%, In 47%"}, {"frequency_cm-1": 152, "symmetry": "A′ (⊥ b)", "relative_intensity": 87, "raman_active": true, "kinetic_energy": "Te 50%, In 49%"}, {"frequency_cm-1": 156, "symmetry": "A′ (⊥ b)", "relative_intensity": 11, "raman_active": true, "kinetic_energy": "Te 49%, In 49%"}, {"frequency_cm-1": 157, "symmetry": "A″ (∥ b)", "relative_intensity": 77, "raman_active": true, "kinetic_energy": "In 54%, Te 46%"}, {"frequency_cm-1": 158, "symmetry": "A″ (∥ b)", "relative_intensity": 9, "raman_active": true, "kinetic_energy": "In 52%, Te 47%"}, {"frequency_cm-1": 164, "symmetry": "A″ (∥ b)", "relative_intensity": 17, "raman_active": true, "kinetic_energy": "In 56%, Te 43%"}, {"frequency_cm-1": 166, "symmetry": "A′ (⊥ b)", "relative_intensity": 12, "raman_active": true, "kinetic_energy": "In 57%, Te 42%"}, {"frequency_cm-1": 217, "symmetry": "A″ (∥ b)", "relative_intensity": 53, "raman_active": true, "kinetic_energy": "Se 58%, In 40%", "motion": "stretches In–Se"}, {"frequency_cm-1": 219, "symmetry": "A′ (⊥ b)", "relative_intensity": 85, "raman_active": true, "kinetic_energy": "Se 60%, In 39%", "motion": "stretches In–Se"}, {"frequency_cm-1": 222, "symmetry": "A″ (∥ b)", "relative_intensity": 1, "raman_active": true, "kinetic_energy": "Se 52%, In 45%", "motion": "stretches In–Se"}, {"frequency_cm-1": 223, "symmetry": "A′ (⊥ b)", "relative_intensity": 61, "raman_active": true, "kinetic_energy": "Se 49%, In 49%", "motion": "stretches In–Se"}]}, "structure": {"cell": {"a": 7.445, "b": 12.829, "c": 7.536, "beta": 109.44}, "sites": [["In", "4a", 0, 0.0895, 0], ["In", "4a", 0.046, 0.2575, 0.5094], ["Te", "4a", 0.1494, 0.2773, 0.9034], ["Te", "4a", 0.1939, 0.076, 0.3937], ["Se", "4a", 0.1397, 0.4185, 0.3629]], "relaxed_in": "r²SCAN+rVV10", "starting_structure": "a calculated one, made by putting other elements into a structure from the Materials Project or the Crystallography Open Database and relaxing it with the learned potential PET-OMat"}, "ground_state": {"method": "r²SCAN+rVV10", "program": "dft", "energy_above_hull_meV_per_atom": 11, "magnetic_order": "none"}, "notes_on_the_results": {"notes": ["The second strongest line, at 152 cm⁻¹, is 87% as strong as the strongest, so a small error could make them change places.", "The Born charges, as means over directions and each element's atoms, are 2.77 for In, −1.75 for Te and −2.03 for Se. A line's dipole needn't follow from the mean Born charges, since their principal values run from −2.36 to −0.62 for Te and from −2.89 to −1.44 for Se."]}, "run_times": {"this_property": ["r²SCAN+rVV10 finite-difference Γ-point phonons with their ground state (10 atoms, 84 k-points): 3.0 min on 16 vCPUs (AMD EPYC).", "r²SCAN DFPT permittivity and Born charges with their ground state (10 atoms, 84 k-points, 288-point k-mesh for the density and further k-points of its own for the field's response): 2.4 min on 16 vCPUs (AMD EPYC).", "Together these used 86 vCPU-minutes."]}}